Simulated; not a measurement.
{"formula": "BaCaSi", "space_group": "P-62m", "property": "electric field gradients and quadrupole couplings", "method": {"name": "r²SCAN", "program": "dft", "known_error": "These runs use's own PAW data, which differ from the ground state's."}, "notes": ["The gradients are for atoms at rest. Vzz is the tensor's principal value of largest size. A coupling is the size of eQVzz/h, for the isotope's tabulated quadrupole moment Q (Stone, IAEA, INDC(NDS)-0833, 2021). A site's number counts its element's sites in the structure's order."], "caution": "Some of these results are doubtful; see the notes after them.", "values": {"sites": {"Ba": {"Vzz_1e21_V_per_m2": 13.8, "asymmetry": 0.12, "Vzz_axis": "at right angles to c (towards a neighbouring Si)", "isotope": "137Ba", "quadrupole_coupling_size_MHz": 78.7, "highest_NQR_line_MHz": 39.5}, "Ca": {"Vzz_1e21_V_per_m2": 1.67, "asymmetry": 0.11, "isotope": "43Ca", "quadrupole_coupling_size_MHz": 1.65, "highest_NQR_line_MHz": 0.353}, "Si1": {"Vzz_1e21_V_per_m2": -0.12, "asymmetry": 0.0}, "Si2": {"Vzz_1e21_V_per_m2": 0.05, "asymmetry": 0.0}}}, "structure": {"cell": {"a": 8.241, "c": 5.078}, "sites": [["Ba", "3f", 0.417, 0, 0], ["Ca", "3g", 0.74, 0, 0.5], ["Si", "1a", 0, 0, 0], ["Si", "2d", "1/3", "2/3", 0.5]], "relaxed_in": "r²SCAN", "starting_structure": "a calculated one from the Open Quantum Materials Database"}, "ground_state": {"method": "r²SCAN", "program": "dft", "energy_above_hull_meV_per_atom": 58, "magnetic_order": "none"}, "notes_on_the_results": {"notes": ["Among the atoms of Ba, Vzz lies along 3 different directions.", "At Ca, Si1 and Si2, a coarser mesh of k-points may change the gradient by up to a quarter, or by 0.04 × 10²¹ V/m² where it is small.", "The remaining notes are on the crystal's structure and ground state.", "The crystal lies 58 meV per atom above another structure of this formula, one from the Materials Project in space group Pnma.", "The ground state's bands, in r²SCAN, touch or overlap only slightly, and that functional can close a real gap."]}, "run_times": {"this_property": ["r²SCAN single point with electric field gradients (9 atoms, 1,600 k-points): 75 s on 4 vCPUs (Intel Xeon).", "r²SCAN single point with electric field gradients on a coarser k-mesh as a check (9 atoms, 832 k-points): 83 s on 4 vCPUs (Intel Xeon).", "Together these used 11 vCPU-minutes."]}}